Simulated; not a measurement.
{"material": "Nb(110) on PtCoO₂(01−12) (delafossite structure)", "family": "metal films on ceramics with which they would react", "design": {"metal": "Nb(110)", "substrate": "PtCoO2(01-12)"}, "interface": "Nb(110) on PtCoO₂(01−12) (delafossite structure)", "metal_structure": "bcc", "model": "A clean film on a clean face, at 0 K. It is strained to a common cell with at least six of its atoms to a layer, and never to a smaller one or a multiple of that, even where the two lattices match, so it usually meets the face at many different sites. The work of adhesion is the work to part them, or twice the metal's surface energy if that is less. The contact angle follows from it by the Young–Dupré equation.", "method": "r²SCAN+rVV10 with PAW at 450 eV, in the DFT code. The learned potential PET-MAD searched for the face's reconstruction and the film's placing, and DFT relaxed the lowest that it found, with the ceramic's lower half held and the film's outer layers rigid. There is no dipole correction. Each material's crystal and surface energy, and an insulator's band edges, were calculated once beforehand, and aren't among this design's timed runs.", "check_against_measurements": {"summary": "This method failed its check. On 45 pairs that would react, changes in the work of adhesion were 1.3 J/m² from those of liquid drops, mostly read at second hand, where 0.45 was allowed and predicting none gives 0.94. Under half of the large changes had the right sign. The drops' works were divided by 0.78, for temperature. A real drop lies on the products of its reaction, while this film lies on the unreacted crystal. The angle was not scored, and the height and any barrier are unchecked.", "properties": {}}, "known_limit": "There is no Hubbard U, and no spin unless the metal is a magnet, so the oxide's metal ions at the cut face may be poorly described.", "work_of_adhesion_J_per_m2": 3.94, "work_to_part_J_per_m2": 3.94, "work_to_part_before_sides_relax_J_per_m2": 4.51, "work_to_part_by_PET_MAD_J_per_m2": 3.57, "contact_angle_degrees": 54, "metal_surface_energy_J_per_m2": 2.48, "ceramic_surface_energy_mean_of_both_faces_J_per_m2": 1.89, "first_layer_above_highest_ceramic_atom_angstrom": 1.63, "first_layer_to_nearest_ceramic_atom": {"Nb–O": {"least_angstrom": 1.99, "mean_angstrom": 2.54}, "Nb–Co": {"least_angstrom": 2.44, "mean_angstrom": 2.95}, "Nb–Pt": {"least_angstrom": 2.63, "mean_angstrom": 3.06}}, "in_the_top_angstrom_of_a_cell_of_the_bare_face": "1 O, 1 Co and 1 Pt", "area_angstrom2": 69.0, "film_principal_strains": [0.0354, -0.0352], "angle_as_laid_between_film_shortest_in_plane_bond_and_face_shortest_repeat_degrees": 28.6, "k_mesh": [5, 2, 1], "crystals": ["PtCoO₂ is indexed in R-3m, with a = 2.811 Å, c = 17.763 Å, as DFT relaxed it. It started from the Materials Project's entry mp-19210, which PET-MAD relaxed first."], "structure_relaxed_by_PET_MAD": {"cell_angstrom": [[5.623, 0.0, 0.0], [0.0, 12.279, 0.0], [0.0, 0.0, 28.045]], "elements": ["O", "O", "O", "O", "Co", "Co", "Co", "Co", "Pt", "Pt", "Pt", "Pt", "O", "O", "O", "O", "O", "O", "O", "O", "Co", "Co", "Co", "Co", "Pt", "Pt", "Pt", "Pt", "O", "O", "O", "O", "O", "O", "O", "O", "Co", "Co", "Co", "Co", "Pt", "Pt", "Pt", "Pt", "O", "O", "O", "O", "O", "O", "O", "O", "Co", "Co", "Co", "Co", "Pt", "Pt", "Pt", "Pt", "O", "O", "O", "O", "Nb", "Nb", "Nb", "Nb", "Nb", "Nb", "Nb", "Nb", "Nb", "Nb", "Nb", "Nb", "Nb", "Nb", "Nb", "Nb", "Nb", "Nb", "Nb", "Nb", "Nb", "Nb", "Nb", "Nb", "Nb", "Nb", "Nb", "Nb", "Nb", "Nb", "Nb", "Nb", "Nb", "Nb", "Nb", "Nb"], "positions_angstrom": [[5.622, 3.188, 5.5], [5.622, 9.327, 5.5], [2.811, 3.188, 5.5], [2.811, 9.327, 5.5], [1.405, 4.258, 6.016], [1.405, 10.397, 6.016], [4.216, 4.258, 6.016], [4.216, 10.397, 6.016], [5.622, 1.312, 6.072], [5.622, 7.451, 6.072], [2.811, 1.312, 6.072], [2.811, 7.451, 6.072], [5.622, 5.479, 6.495], [5.622, 11.619, 6.495], [2.811, 5.479, 6.495], [2.811, 11.619, 6.495], [1.406, 3.852, 7.828], [1.406, 9.992, 7.828], [4.217, 3.852, 7.828], [4.217, 9.992, 7.828], [0.0, 5.004, 8.325], [0.0, 11.143, 8.325], [2.811, 5.004, 8.325], [2.811, 11.143, 8.325], [1.406, 1.933, 8.358], [1.406, 8.072, 8.358], [4.217, 1.933, 8.358], [4.217, 8.072, 8.358], [1.406, 0.008, 8.867], [1.406, 6.148, 8.867], [4.217, 0.008, 8.867], [4.217, 6.148, 8.867], [0.002, 4.506, 10.16], [0.001, 10.648, 10.168], [2.813, 4.508, 10.163], [2.812, 10.649, 10.169], [1.4, 5.658, 10.686], [1.406, 11.792, 10.703], [4.219, 5.657, 10.689], [4.222, 11.79, 10.705], [0.017, 2.564, 10.667], [-0.011, 8.709, 10.665], [2.82, 2.57, 10.673], [2.8, 8.714, 10.679], [5.633, 0.656, 11.228], [5.62, 6.808, 11.205], [2.812, 0.656, 11.21], [2.806, 6.803, 11.202], [1.396, 5.13, 12.533], [1.407, 11.266, 12.563], [4.231, 5.127, 12.524], [4.219, 11.235, 12.57], [5.631, 0.084, 13.183], [5.614, 6.216, 13.167], [2.826, 0.098, 13.137], [2.804, 6.18, 13.114], [1.453, 3.231, 13.076], [1.344, 9.339, 13.08], [4.277, 3.202, 13.042], [4.155, 9.295, 13.102], [1.417, 1.245, 13.756], [1.412, 7.377, 13.816], [4.224, 1.265, 13.542], [4.181, 7.352, 13.759], [7.313, 12.034, 15.468], [4.934, 10.632, 15.388], [8.082, 9.375, 15.479], [6.647, 14.686, 15.556], [4.182, 13.376, 15.523], [6.014, 17.343, 15.43], [8.979, 16.202, 15.446], [5.533, 20.165, 15.359], [8.517, 18.917, 15.523], [8.898, 11.32, 17.805], [6.405, 9.967, 17.788], [3.914, 8.609, 17.794], [8.2, 14.066, 17.849], [5.765, 12.681, 17.843], [7.576, 16.812, 17.822], [5.039, 15.445, 17.826], [6.988, 19.535, 17.81], [4.502, 18.167, 17.797], [7.3, 12.024, 20.215], [4.8, 10.659, 20.215], [7.924, 9.295, 20.215], [6.675, 14.752, 20.215], [4.176, 13.388, 20.215], [6.05, 17.481, 20.215], [9.174, 16.116, 20.215], [5.425, 20.21, 20.215], [8.549, 18.845, 20.215], [8.861, 11.341, 22.546], [6.362, 9.977, 22.546], [3.863, 8.613, 22.546], [8.237, 14.07, 22.546], [5.738, 12.706, 22.546], [7.612, 16.799, 22.546], [5.113, 15.434, 22.546], [6.987, 19.527, 22.546], [4.488, 18.163, 22.546]]}, "structure_relaxed_by_DFT": {"cell_angstrom": [[5.623, 0.0, 0.0], [0.0, 12.279, 0.0], [0.0, 0.0, 28.045]], "elements": ["O", "O", "O", "O", "Co", "Co", "Co", "Co", "Pt", "Pt", "Pt", "Pt", "O", "O", "O", "O", "O", "O", "O", "O", "Co", "Co", "Co", "Co", "Pt", "Pt", "Pt", "Pt", "O", "O", "O", "O", "O", "O", "O", "O", "Co", "Co", "Co", "Co", "Pt", "Pt", "Pt", "Pt", "O", "O", "O", "O", "O", "O", "O", "O", "Co", "Co", "Co", "Co", "Pt", "Pt", "Pt", "Pt", "O", "O", "O", "O", "Nb", "Nb", "Nb", "Nb", "Nb", "Nb", "Nb", "Nb", "Nb", "Nb", "Nb", "Nb", "Nb", "Nb", "Nb", "Nb", "Nb", "Nb", "Nb", "Nb", "Nb", "Nb", "Nb", "Nb", "Nb", "Nb", "Nb", "Nb", "Nb", "Nb", "Nb", "Nb", "Nb", "Nb", "Nb", "Nb"], "positions_angstrom": [[5.622, 3.188, 5.5], [5.622, 9.327, 5.5], [2.811, 3.188, 5.5], [2.811, 9.327, 5.5], [1.405, 4.258, 6.016], [1.405, 10.397, 6.016], [4.216, 4.258, 6.016], [4.216, 10.397, 6.016], [5.622, 1.312, 6.072], [5.622, 7.451, 6.072], [2.811, 1.312, 6.072], [2.811, 7.451, 6.072], [5.622, 5.479, 6.495], [5.622, 11.619, 6.495], [2.811, 5.479, 6.495], [2.811, 11.619, 6.495], [1.406, 3.852, 7.828], [1.406, 9.992, 7.828], [4.217, 3.852, 7.828], [4.217, 9.992, 7.828], [0.0, 5.004, 8.325], [0.0, 11.143, 8.325], [2.811, 5.004, 8.325], [2.811, 11.143, 8.325], [1.406, 1.933, 8.358], [1.406, 8.072, 8.358], [4.217, 1.933, 8.358], [4.217, 8.072, 8.358], [1.406, 0.008, 8.867], [1.406, 6.148, 8.867], [4.217, 0.008, 8.867], [4.217, 6.148, 8.867], [-0.004, 4.496, 10.156], [0.006, 10.637, 10.162], [2.807, 4.497, 10.162], [2.818, 10.639, 10.166], [1.393, 5.65, 10.686], [1.415, 11.782, 10.7], [4.213, 5.65, 10.69], [4.232, 11.778, 10.702], [0.017, 2.555, 10.659], [-0.01, 8.694, 10.655], [2.822, 2.559, 10.674], [2.8, 8.705, 10.68], [5.642, 0.644, 11.217], [5.614, 6.794, 11.192], [2.821, 0.642, 11.214], [2.8, 6.792, 11.203], [1.369, 5.123, 12.509], [1.425, 11.253, 12.544], [4.212, 5.121, 12.512], [4.251, 11.232, 12.541], [5.662, 0.08, 13.162], [5.585, 6.203, 13.178], [2.863, 0.073, 13.128], [2.778, 6.152, 13.116], [1.454, 3.211, 13.029], [1.358, 9.318, 13.048], [4.277, 3.192, 13.013], [4.16, 9.285, 13.074], [1.449, 1.233, 13.711], [1.394, 7.369, 13.799], [4.254, 1.254, 13.503], [4.142, 7.351, 13.754], [7.29, 12.062, 15.435], [4.882, 10.67, 15.372], [8.05, 9.418, 15.448], [6.619, 14.74, 15.516], [4.176, 13.39, 15.484], [6.022, 17.397, 15.41], [8.984, 16.256, 15.394], [5.512, 20.203, 15.347], [8.498, 18.98, 15.495], [8.871, 11.364, 17.762], [6.381, 10.007, 17.753], [3.918, 8.65, 17.754], [8.189, 14.125, 17.794], [5.772, 12.704, 17.786], [7.576, 16.858, 17.758], [5.029, 15.477, 17.761], [6.97, 19.589, 17.787], [4.492, 18.201, 17.762], [7.295, 12.058, 20.124], [4.796, 10.694, 20.124], [7.92, 9.33, 20.124], [6.671, 14.787, 20.124], [4.172, 13.423, 20.124], [6.046, 17.516, 20.124], [9.17, 16.151, 20.124], [5.421, 20.244, 20.124], [8.545, 18.88, 20.124], [8.857, 11.376, 22.454], [6.358, 10.012, 22.454], [3.859, 8.648, 22.454], [8.232, 14.105, 22.454], [5.734, 12.741, 22.454], [7.608, 16.834, 22.454], [5.109, 15.469, 22.454], [6.983, 19.562, 22.454], [4.484, 18.198, 22.454]]}, "notes_on_the_results": {"warnings": ["The ceramic's highest atom, from which the height is taken, is one O that stands 0.26 Å higher than the top of the bare face. It needn't have risen alone.", "The ceramic itself would cleave for less than the work of adhesion, at 3.78 J/m².", "By PET-MAD's energies of known phases, these two would react, by 0.89 eV an atom. This is their contact before any new phase has grown."]}, "run_times": ["search of a film's placings with PET-MAD (100 atoms): 70 s on 16 vCPUs (AMD EPYC).", "r²SCAN+rVV10 relaxation of a slab, 5 runs (36 to 100 atoms): 32 to 312 s each on 16 vCPUs (AMD EPYC, Intel Xeon)."]}